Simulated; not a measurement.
{"formula": "LiAl", "space_group": "Fd-3m", "property": "surface energy and work function", "of": {"face": "(1 0 0)", "termination": "LiAl, with LiAl at 1.59 Å beneath it as cut"}, "method": {"name": "r²SCAN on a slab", "program": "dft", "known_error": "In our r²SCAN tests, work functions were 0.2 eV too low on average and up to 0.7 (37 faces of 16 crystals), and five elements' mean surface energies within 21% of measurement; compounds' are untested."}, "notes": ["The surface stress is rough: in our test on one face of a metal, it went from 0.8 to 1.9 N/m with the mesh and the thickness.", "The cut breaks 39.8 Li–Al (2.75 to 3.17 Å), 9.9 Al–Al (2.75 Å) and 9.9 Li–Li (2.75 Å) bonds per nm², for the two new faces together.", "The slab is bare and stoichiometric. A learned potential (PET-OMat) chose its cut and starting positions, from which r²SCAN relaxed it. A reconstruction may have been missed, and no other thickness was tried."], "values": {"surface_energy_J_per_m2": 1.01, "work_function_eV": 3.77, "tensile_surface_stress_averaged_over_directions_N_per_m": 1.7, "outer_atoms_move_out_from_slab_middle_A": {"Li": 0.39, "Al": -0.04}}, "structure": {"origin_choice": 2, "cell": {"a": 6.343}, "sites": [["Li", "8a", 0.125, 0.125, 0.125], ["Al", "8b", 0.375, 0.375, 0.375]], "relaxed_in": "r²SCAN", "starting_structure": "a calculated one from the Materials Project", "slab": {"atoms": 20, "thickness_A": 15.9, "surface_cell": {"a": 4.49, "b": 4.49, "gamma": 90.0}}}, "ground_state": {"method": "r²SCAN", "program": "dft", "energy_above_hull_meV_per_atom": 0, "magnetic_order": "none"}, "run_times": {"this_property": ["The learned potential PET-OMat, first guess at the structure, which DFT may not use (4 atoms): 7 s on 4 vCPUs (Intel Xeon).", "The learned potential PET-OMat, screening and relaxations of candidate slabs, 3 runs (at most 112 atoms): from 31 s (1 face) to 72 s (8 faces) on 16 vCPUs (AMD EPYC), summing to 2.2 min.", "r²SCAN relaxation in a fixed cell, 2 runs (cell with vacuum, 4 steps): 7 s (16 atoms, 81 k-points) and 24 s (28 atoms, 54 k-points) on 4 vCPUs.", "r²SCAN relaxation in a fixed cell (20 atoms, 81 k-points, cell with vacuum, 4 steps): 10 s on 16 vCPUs (AMD EPYC).", "r²SCAN single point, 5 runs: from 9 s (16 atoms, 169 k-points, cell with vacuum) to 56 s (28 atoms, 117 k-points, cell with vacuum) on 4 vCPUs, summing to 2.3 min.", "r²SCAN single point (20 atoms, 169 k-points, cell with vacuum): 13 s on 16 vCPUs (AMD EPYC).", "Together these used 54 vCPU-minutes.", "These runs were for 3 cuts of its faces together."]}}